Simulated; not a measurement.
{"property": "binding energies and charge levels of a defect pair", "host": "zinc-blende InP", "formula": "InP", "space_group": "F-43m", "defect": "P on a site of In next to P on a site of In", "symbol": "P_In–P_In", "method": "The defects' values and the gaps are calculated by DFT, and not measured. The main ones are the hybrid HSE06's, with r²SCAN's beside them where those were obtained. The program is the DFT code, a plane-wave PAW code, at 420 eV, with one mean-value k-point in each supercell. In every functional the cell is held at r²SCAN's lattice, and the host's sites and the distances between them are r²SCAN's. At each charge r²SCAN relaxed many starts in the small cell (sites, bonds made or broken, spins and random moves), and the best of those in the main cell. HSE06 then relaxed the best few at the charges that might be stable, with further starts where a carrier might settle on one atom. In the main cell the lowest states' energies add r²SCAN's change from that k-point to a 2×2×2 mesh. Charged cells have Kumagai and Oba's correction (Phys. Rev. B 89, 195205), by our own code, with the static permittivity. Band edges are the perfect crystal's in the same functional, a hybrid's from a coarse mesh plus r²SCAN's change to a fine one, and they aren't shifted to the measured gap. As a check of the size, r²SCAN's lowest structures were relaxed again in the large cell. There is no spin–orbit coupling, dispersion term or vibrational energy. Each run's spin is collinear and fixed. Open shells with no net spin were tried only on dangling bonds in a covalent crystal, or where some moments had turned over by themselves. Holes on separate anions were mostly tried only with parallel spins, so their net spin is undecided.", "known_error": "Against 60 measured levels of pairs, most of them in Si and none a deep one in an oxide, this method's HSE06 missed by 0.09 eV on average and by at most 0.42, so close levels or spins may be in the wrong order, and 14 of the 60 came out metastable or at or beyond a band's edge. Against 18 measured binding energies HSE06 missed by 0.21 eV on average and by at most 0.74, nearly always binding too strongly. Other functionals' values weren't checked against measurements. Levels in wide-gap oxides and nitrides are probably less sure, since they move with the share of exact exchange. The large cell moved about 95% of r²SCAN's levels and bindings by 0.09 eV or less, though it tends to move a layered host's further. Searching 61 defects again, with three times the random moves, found a lower state in HSE06 for 5 of them, by 0.2 to 0.5 eV, and at 7 of 183 stable charges.", "definitions": "The two parts are nearest neighbours of their kinds of site, and an interstitial lies beside its partner or on an atom beside it. A binding energy is the separate parts' energy less the pair's, so it's positive where they attract. At a fixed charge the parts share it in the cheapest way that their counted states allow, which may leave a hole (h⁺) or an electron (e⁻) to the crystal. At a given Fermi level each has its own stable charge, and electrons come and go at that level. A neutral defect is the lowest of its neutral state and its charged ones with their carriers given to the crystal, at the band's edge or self-trapped. Each charge has the lowest sites, shape and spin that were found for it, so a level may join states on unlike sites. Levels are thermodynamic. Stable charges, structures and unlabelled values are HSE06's. A level at or just beyond an edge is of a localised state, and may lie inside the real gap, above all where HSE06's is too narrow. Another functional's values are for the same charges, from its own valence band, and may lie outside its own gap. They're left out where no such state was obtained in it, or its lowest isn't counted. A state isn't counted if a carrier has over 30% of its weight spread on the far half of the atoms, so shallow, hydrogen-like levels are missing, and such a donor or acceptor shows as charged across the gap. Nor is one in which the host breaks down at an extreme charge, by joining its anions with more holes than the parts bring or by further atoms leaving their sites, though most that have a milder charge's shape do count, as do most pairs with v_O at +2. Such states weren't searched in full. A state's energy is its cell's less the perfect cell's, with its electrons exchanged at the valence band's top and no reservoir for its atoms. Its nearest atoms are in Å from its middle. An atom's moment is the spin in its share of the cell, which can be a neighbour's dangling bond's. A small v is a vacancy.", "notes_with_values_in_HSE06_unless_they_name_another_method": [], "band_gap_eV": {"HSE06": 1.35, "r2SCAN": 1.03}, "binding_energies": {"at_fixed_charge": [{"reaction": "P_In(+1) + P_In(+1) → P_In–P_In(+2)", "binding_eV": {"HSE06": 1.02, "r2SCAN": 0.91, "r2SCAN_in_the_large_cell": 0.94}}, {"reaction": "P_In(0) + P_In(0) → P_In–P_In(0)", "binding_eV": {"HSE06": 0.92, "r2SCAN": 0.86, "r2SCAN_in_the_large_cell": 0.87}}, {"reaction": "P_In(0) + P_In(0) + 2 e⁻ → P_In–P_In(-2)", "binding_eV": {"HSE06": 1.04}}], "by_fermi_level_in_HSE06": [{"fermi_level": "the valence band's top", "reaction": "P_In(+2) + P_In(+2) + 2 e⁻ → P_In–P_In(+2)", "binding_eV": {"HSE06": -0.97}}, {"fermi_level": "mid-gap", "reaction": "P_In(+2) + P_In(+2) + 2 e⁻ → P_In–P_In(+2)", "binding_eV": {"HSE06": 0.38}}, {"fermi_level": "the conduction band's bottom", "reaction": "P_In(0) + P_In(0) + 2 e⁻ → P_In–P_In(-2)", "binding_eV": {"HSE06": 1.04}}], "between_neutral_defects_in_HSE06": {"binding_eV": {"HSE06": 0.92}, "with_their_carriers_in_the_crystal": []}}, "stable_charges_in_HSE06": [2, 0, -2], "charge_transition_levels": [{"transition": "(+2/0)", "above_valence_band_eV": {"HSE06": 1.13, "r2SCAN": 0.87, "r2SCAN_in_the_large_cell": 0.88}, "below_conduction_band_in_HSE06_eV": 0.22}, {"transition": "(0/-2)", "above_valence_band_eV": {"HSE06": 1.29, "r2SCAN": 1.04, "r2SCAN_in_the_large_cell": 1.05}, "below_conduction_band_in_HSE06_eV": 0.06}], "levels_of_metastable_charges_between": [{"transition": "(+2/+1)", "above_valence_band_eV": {"HSE06": 1.19, "r2SCAN": 0.89, "r2SCAN_in_the_large_cell": 0.9}, "below_conduction_band_in_HSE06_eV": 0.17}, {"transition": "(+1/0)", "above_valence_band_eV": {"HSE06": 1.08, "r2SCAN": 0.84, "r2SCAN_in_the_large_cell": 0.85}, "below_conduction_band_in_HSE06_eV": 0.28}, {"transition": "(-1/-2)", "above_valence_band_eV": {"HSE06": 0.71, "r2SCAN": 0.54}, "below_conduction_band_in_HSE06_eV": 0.64}], "levels_at_or_just_beyond_an_edge_in_HSE06": [{"transition": "(+3/+2)", "above_valence_band_eV": {"HSE06": -0.04, "r2SCAN": -0.22, "r2SCAN_in_the_large_cell": -0.24}, "below_conduction_band_in_HSE06_eV": 1.4}], "parts_alone": {"P_In": {"stable_charges_in_HSE06": [2, 1, 0], "charge_transition_levels": [{"transition": "(+2/+1)", "above_valence_band_eV": {"HSE06": 0.99, "r2SCAN": 0.7, "r2SCAN_in_the_large_cell": 0.7}, "below_conduction_band_in_HSE06_eV": 0.36}, {"transition": "(+1/0)", "above_valence_band_eV": {"HSE06": 1.08, "r2SCAN": 0.84, "r2SCAN_in_the_large_cell": 0.84}, "below_conduction_band_in_HSE06_eV": 0.27}]}}, "states": [{"method": "HSE06, with r²SCAN's change to the finer mesh in its energy", "charge": 4, "stable_for_fermi_levels_eV": null, "net_spin_μB": 0, "structure": "One P lies on a 4-fold site of In, with 4 P at 2.23 to 2.39 Å. One P lies on a 4-fold site of In, with 4 P at 2.23 to 2.38 Å. Those two atoms are 4.03 Å apart.", "energy_eV": {"HSE06": 9694.01}, "of_which_Kumagai_Oba_correction_eV": 1.128}, {"method": "HSE06, with r²SCAN's change to the finer mesh in its energy", "charge": 3, "stable_for_fermi_levels_eV": null, "net_spin_μB": 1, "structure": "One P lies on a 4-fold site of In, with 4 P at 2.25 to 2.26 Å. One P lies on a 4-fold site of In, with 4 P at 2.24 to 2.74 Å. Those two atoms are 4.39 Å apart. Its largest moments, in μB, are 0.28 on P and 0.24 on P.", "energy_eV": {"HSE06": 9693.809}, "of_which_Kumagai_Oba_correction_eV": 0.598}, {"method": "HSE06, with r²SCAN's change to the finer mesh in its energy", "charge": 2, "stable_for_fermi_levels_eV": [0.0, 1.13], "net_spin_μB": 0, "structure": "One P lies on a 4-fold site of In, with 4 P at 2.22 to 2.27 Å. One P lies on a 4-fold site of In, with 4 P at 2.23 to 2.76 Å. Those two atoms are 4.60 Å apart.", "energy_eV": {"HSE06": 9693.765}, "of_which_Kumagai_Oba_correction_eV": 0.231, "nearest_atoms": ["P 0.00 1.63 1.62", "P 0.00 -1.63 -1.62", "P 0.95 0.22 0.20", "P 1.17 -2.97 -2.98", "P 1.23 2.95 2.94", "P -1.35 2.84 0.26", "P -1.35 0.27 2.84", "P -1.38 -2.85 -0.29", "P -1.37 -0.28 -2.84"], "next_state_found": {"method": "HSE06", "higher_by_eV": {"HSE06": 0.29}, "net_spin_μB": 0, "structure": "One P lies between the sites, with 3 P at 2.17 to 2.25 Å. One P lies on a 4-fold site of In, with 3 P at 2.27 to 2.28 Å. One P lies between the sites, with 2 P at 2.17 to 2.25 Å and 2 In at 2.86 Å. A 4-fold site of In is empty, 1.07 Å from the P, 4.21 Å from the P and 1.59 Å from the P. A 4-fold site of P is empty, 2.39 Å from the P, 2.59 Å from the P and 1.65 Å from the P. The two empty sites are 2.56 Å apart."}}, {"method": "HSE06, with r²SCAN's change to the finer mesh in its energy", "charge": 1, "stable_for_fermi_levels_eV": null, "net_spin_μB": 1, "structure": "One P lies 0.32 Å from a 4-fold site of In, with 4 P at 2.19 to 2.64 Å. One P lies on a 4-fold site of In, with 4 P at 2.24 to 2.90 Å. Those two atoms are 4.65 Å apart. Its largest moments, in μB, are 0.33 on P and 0.23 on P.", "energy_eV": {"HSE06": 9694.951}, "of_which_Kumagai_Oba_correction_eV": 0.03}, {"method": "HSE06, with r²SCAN's change to the finer mesh in its energy", "charge": 0, "stable_for_fermi_levels_eV": [1.13, 1.29], "net_spin_μB": 0, "structure": "One P lies between the sites, with 3 P at 2.19 to 2.27 Å. One P lies on a 4-fold site of In, with 4 P at 2.25 to 2.88 Å. A 4-fold site of In is empty, 1.40 Å from the P and 4.36 Å from the P. Those two atoms are 4.81 Å apart.", "energy_eV": {"HSE06": 9696.027}, "of_which_Kumagai_Oba_correction_eV": 0, "nearest_atoms": ["P 0.55 -0.62 -1.67", "P -0.26 1.83 2.39", "P 0.84 0.05 0.40", "P 1.17 -2.66 -2.28", "P 0.93 3.22 3.71", "P -1.54 0.10 -2.17", "P -1.66 0.52 3.61", "P -1.59 3.09 1.05", "P -1.60 -2.54 0.58", "In 2.72 -1.21 -3.77", "In 2.56 1.62 -0.71", "In -0.27 1.73 -3.72"], "next_state_found": {"method": "HSE06, with r²SCAN's change to the finer mesh in its energy", "higher_by_eV": {"HSE06": 0.08}, "net_spin_μB": 0, "structure": "One P lies between the sites, with 2 P at 2.12 to 2.20 Å and 1 In at 2.89 Å. One P lies 0.96 Å from a 4-fold site of In, with 3 P at 2.12 to 2.25 Å. One P lies on a 4-fold site of In, with 3 P at 2.27 to 2.29 Å. A 4-fold site of P is empty, 1.97 Å from the P, 2.51 Å from the P and 2.61 Å from the P. Of the host's other atoms, these have drawn together: In–In from 4.18 to 3.05 Å."}}, {"method": "HSE06, with r²SCAN's change to the finer mesh in its energy", "charge": -1, "stable_for_fermi_levels_eV": null, "net_spin_μB": 1, "structure": "One P lies 0.47 Å from a 4-fold site of In, with 4 P at 2.23 to 2.76 Å. One P lies between the sites, with 3 P at 2.22 to 2.26 Å. A 4-fold site of In is empty, 4.36 Å from the P and 1.37 Å from the P. Those two atoms are 4.81 Å apart. Its largest moments, in μB, are 0.40 on P and 0.19 on P.", "energy_eV": {"HSE06": 9697.897}, "of_which_Kumagai_Oba_correction_eV": 0.145}, {"method": "HSE06, with r²SCAN's change to the finer mesh in its energy", "charge": -2, "stable_for_fermi_levels_eV": [1.29, 1.35], "net_spin_μB": 0, "structure": "One P lies between the sites, with 3 P at 2.15 to 2.21 Å. One P lies between the sites, with 3 P at 2.15 to 2.24 Å. A 4-fold site of In is empty, 4.55 Å from the P and 5.00 Å from the P. A 4-fold site of In is empty, 1.25 Å from the P and 1.21 Å from the P. The two empty sites are 4.18 Å apart. Those two atoms are 2.15 Å apart.", "energy_eV": {"HSE06": 9698.61}, "of_which_Kumagai_Oba_correction_eV": 0.44, "nearest_atoms": ["P 1.03 0.39 1.04", "P -0.98 1.15 1.03", "P 1.43 -0.57 -0.86", "P 1.86 2.24 1.94", "P -1.86 -0.74 1.82", "P -1.32 -0.98 -3.81", "P -1.64 2.02 -0.93", "P -1.36 -3.55 -1.23", "P 1.29 -3.55 -3.82", "In 3.15 0.69 3.52", "In 2.94 -2.21 0.36", "In -3.16 0.71 3.47", "In -3.07 3.67 0.43", "In -0.04 3.50 3.25", "In 0.00 -2.04 3.18"], "next_state_found": {"method": "HSE06", "higher_by_eV": {"HSE06": 0.32}, "net_spin_μB": 0, "structure": "One P lies between the sites, with 3 P at 2.15 to 2.24 Å. One P lies between the sites, with 3 P at 2.15 to 2.23 Å. A 4-fold site of In is empty, 4.04 Å from the P and 5.30 Å from the P. A 4-fold site of In is empty, 1.21 Å from the P and 1.20 Å from the P. The two empty sites are 4.18 Å apart. Those two atoms are 2.15 Å apart."}}], "search": {"charges_tried": [-4, -3, -2, -1, 0, 1, 2, 3, 4, 5, 6], "r2SCAN_relaxations_in_the_small_cell": 524, "r2SCAN_relaxations_in_the_main_cell": 62, "HSE06_relaxations": 27}, "host_crystal": {"lattice": "relaxed in r²SCAN", "primitive_cell_Å": ["2.9536 -2.9536 0.0000", "-2.9536 0.0000 -2.9536", "2.9536 2.9536 0.0000"], "atoms_Å": ["In 0.0000 0.0000 0.0000", "P 1.4768 -1.4768 -1.4768"], "static_permittivity_in_r2SCAN_xx_yy_zz": [12.7, 12.7, 12.7], "supercells": {"small": {"atoms": 64, "nearest_image_Å": 11.8}, "main": {"atoms": 216, "nearest_image_Å": 17.7, "matrix": [[-3, -6, -3], [-3, 0, 3], [-3, 0, -3]], "k_point": [0.23, -0.23, -0.25]}, "large": {"atoms": 512, "nearest_image_Å": 23.6}}}, "run_times": ["search of many r²SCAN relaxations, four at a time, in the small cell, 13 runs (64 atoms): 700 to 2,879 s each on 16 vCPUs (AMD EPYC, Intel Xeon).", "r²SCAN relaxation, in the main cell, 64 runs: 4 to 15 s each on one H100.", "HSE06 band edges, in the primitive cell (2 atoms): 10 s on 32 vCPUs (AMD EPYC).", "r²SCAN band edges, in the primitive cell, 2 runs (2 atoms): 5 to 24 s each on 32 vCPUs (AMD EPYC).", "HSE06 relaxation, in the main cell, 28 runs: 12 to 62 s each on one H100.", "r²SCAN single point, in the main cell on 2×2×2 k-points, 37 runs: 8 to 16 s each on one H100.", "r²SCAN single point, in the main cell, 14 runs: 4 to 6 s each on one H100.", "r²SCAN relaxation, in the large cell, 7 runs: 12 to 45 s each on one H100."]}